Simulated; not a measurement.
{"subject": "A step of wet etching: the Zn–O bond of Zn(OH)(H₂O)₂–OGa(OH)₂(H₂O), attacked in water by OH⁻, with 3 further water molecules", "context": "The cluster is a free molecule that stands for one site of an oxide of In, Ga, Zn or Sn, such as IGZO or ITO, with no lattice to hold it. A metal starts with at most four neighbours here, fewer than it has in many solids, and so may react far more easily than its film. Its levels include its uptake of water, which is taken to be fast, so they aren't like for like with a nonmetal's. It can take up only the case's own few waters, which it shares with any second metal, so it may still have too few. The etchant is met in TMAH, KOH and ammonia baths. Clusters and etchants are crossed systematically, so this needn't be a workable etch, and one step's rate isn't a film's etch rate.", "cluster_smiles": "[OH][Ga]([OH])(<-[OH2])[O:2][Zn:1]([OH])(<-[OH2])<-[OH2]", "etchant_smiles": "[OH-:3]", "numbered_atoms": "1 is the centre, 2 leaves it, and 3 or an atom like it attacks. Protons on N, O, S and halogens are free to move, so the names are of the starting forms.", "total_charge": -1, "method": {"search": "A learned potential (OrbMol-v2), with a correction for the solvent that we fitted to DFT, searched at random for the complexes, intermediates and saddles, with protons passing directly or by way of the other molecules. It kept only paths on which the named etchant breaks the named bond, though a water may bind the centre too, and which leave the cluster's other bonds whole. So an attack by another of the molecules, on another bond or on a capping group may be faster. It also left out structures with a further bridge to a metal, which can be much lower. Most of that search ran on a quicker network that we taught to copy the potential, which then refined the lowest. A second search tried more of the waters on each metal, and other ways of sharing them and their protons, at the minima and saddles of the likelier paths, and a third did so again at those that then seemed to decide the barrier. DFT converged those that seemed clearly lower, and ωB97M-V chose among them. B3LYP-D4 binds each of a metal's ligands about 10 kJ/mol more weakly than ωB97M-V. That, and its liking for H₃O⁺, were then allowed for in choosing those forms, the paths and the side wells. All structures are closed shells, so no path by way of radicals, or of the solid's own electrons and holes, was searched.", "structures_and_vibrations": "B3LYP-D4 in PySCF, in a C-PCM continuum of water with SMD's radii (but at least 2 Å for metals), then converged the lowest candidates, followed each saddle downhill to both its ends by relaxations in short steps, and gave the vibrations, by differences of its forces. Its basis is def2-SVP on H to F, and def2-TZVP on heavier atoms without the main groups' f functions, with diffuse functions on N, chalcogens and halogens. Every structure, vibration and energy here is from DFT or beyond. ", "energies": "Final energies are single points by PySCF, in the def2-TZVPD basis with density fitting, in SMD's continuum of water at 25 °C, with SMD18's radii for Br and I and at least 2 Å for each metal. Elements past Kr have def2's scalar-relativistic core potentials, and there is no other relativity, no spin–orbit coupling and no counterpoise correction. The second continuum is C-PCM, with 1.2 times the van der Waals radii (1.32 Å for H, and at least 2.4 Å for metals) and no surface tensions. The values in a vacuum are on the same structures. There most ions with two or more negative charges don't bind their last electrons, which only the basis holds in. CCSD(T) is a composite estimate of its basis limit in a vacuum, with ωB97M-V's solvation energy added: Hartree–Fock in quadruple zeta, MP2's correlation extrapolated from triple and quadruple zeta (both by PySCF), and Psi4's DLPNO-CCSD(T) less its local MP2 in triple zeta, with its normal cut-offs, but for a tight one on pairs and looser ones on triples. The bases are jun-cc-pV(n+d)Z for H, B to F and Al to Cl, cc-pwCVnZ for the d block, and aug-cc-pwCVnZ less its highest diffuse shell for the heavier p block, with core potentials from Cu on. The d block's outer cores and the heavier p block's d shells are correlated, and other cores are frozen. On 14 small reactions of ours, the local approximation was 0.014 eV (0.6% of their mean size) from canonical CCSD(T) on average, and at most 0.04 eV (3%), and bound every complex a little too weakly.", "charges_and_bond_orders": "Charges, Wiberg's bond orders (both in intrinsic atomic orbitals) and frontier levels are ωB97M-V's in SMD. Atoms are numbered by their lines in that point's own structure, and angles are in degrees.", "free_energies": "A free energy adds to each method's energy the zero-point and thermal terms of a rigid rotor and harmonic oscillator, with Grimme's free-rotor entropy for soft modes, at 1 mol/L. Each state is the lowest arrangement that was found for it, with no symmetry number or entropy of conformers, so values are for one bond. Changes of conformer and of hydrogen bonds, the moves of protons away from an intermediate's centre or within the reactants' and products' complexes, and a metal's uptake of water are all taken to be fast.", "barriers_and_rates": "The barrier is the largest rise in free energy along the path, from the separate reactants, their complex, or any intermediate that is reached before that rise's top. B3LYP-D4, with estimated thermal terms, judges which minima off the path are so reached. But where such a minimum seemed deep enough to raise the barrier, and its way in lay within about 30 kJ/mol of that top, ωB97M-V at 25 °C settles it for all methods. Every method's barrier is along the path that is lowest by ωB97M-V, which needn't be its own lowest. Rates are Eyring's, with no tunnelling or recrossing. The continuum is that of pure water at 25 °C at every temperature, which is a rough stand-in for a hot or concentrated bath, and its own entropy is counted in the energy. Bringing molecules together costs a gas's entropy here, so a barrier from the separate reactants probably grows too fast with temperature, by roughly 15 kJ/mol in 100 K, and these rates give no reliable activation energy."}, "known_errors": "These calculations missed their check against measurements, in every method. On 31 measured rates of molecules in water, ωB97M-V's barriers are 13 kJ/mol (17%) off on average, which is over a hundredfold in rate. It orders 49 of 53 clearly different pairs of molecules' rates rightly, but its differences are about as far off as the measured ones are large. Against 19 etch rates of Si, Ge and their compounds, each taken as one site's barrier, it's 27 kJ/mol (30%) off, and orders only 16 of 21 clear pairs rightly, so it doesn't predict selectivities. Its 22 activation energies are 30 kJ/mol (51%) too low on average. No molecule tested an oxidation, fluoride's attack on Si, or any bond of Si or Ge but Si–O, and nothing tested HfO₂, ZrO₂, a low-k film or any III–V compound but AlN. For metals, ωB97M-V's barriers are 15 kJ/mol (29%) too low on average for eight exchanges on dissolved Al and Ga. Against nine etch rates of metals' oxides they are 44 (54%) too low, and order only 8 of 14 clear pairs rightly. Water's own path also runs in such a bath, so a barrier above water's doesn't mean that this etchant slows the step. In our own tests, three new searches in place of the one, with an earlier and less thorough way of following them up, moved 102 barriers by 4 kJ/mol (6%) on average, 13 of them by over 10, and by at most 26. Converging and vibrating the structures again in a triple-zeta basis on every atom moved 21 smaller cases' barriers by 1.2 kJ/mol (1.4%) on average, and by at most 4. The forces leave out the grid's response. Adding it, on a finer grid, moved 34 structures' free energies by 0.3 kJ/mol on average (0.4% of a typical barrier), and by at most 3.", "separate_reactants": {"about": "The zero of every level is the cluster alone at 1 mol/L, and the etchant together with its waters at 1 mol/L, each in the continuum. The cluster's form has OH(Ga) and OH(Ga)(Zn) in place of the named form's O(Ga)(Zn) and OH₂(Ga), since none was found that is clearly lower by ωB97M-V. Its metal has taken up no more water there, so the other levels include any that it then binds.", "cluster": {"centre": "Zn2", "centre's_charge": 1.56, "centre's_neighbours": [{"atoms": "Zn2–O5", "group": "OH(Ga), which leaves", "length_ang": 2.011, "bond_order": 0.14, "charge": -0.97, "hydrogen_bonds_accepted": 0}, {"atoms": "Zn2–O1", "group": "OH", "length_ang": 1.886, "bond_order": 0.29, "charge": -1.19, "hydrogen_bonds_accepted": 0, "angle_from_the_leaving_atom": 126}, {"atoms": "Zn2–O3", "group": "OH₂", "length_ang": 2.064, "bond_order": 0.13, "charge": -0.84, "hydrogen_bonds_accepted": 0, "angle_from_the_leaving_atom": 96}, {"atoms": "Zn2–O4", "group": "OH₂", "length_ang": 2.059, "bond_order": 0.12, "charge": -0.85, "hydrogen_bonds_accepted": 0, "angle_from_the_leaving_atom": 97}], "highest_filled_eV": -10.347, "lowest_empty_eV": 0.293}, "etchant_with_its_waters": {"molecules": "OH⁻ + 3 H₂O", "highest_filled_eV": -9.85}}, "mechanism": "hydrolysis, in which the metal's uptake of water isn't counted as a step of its own", "lowest_path_found": [{"point": "the reactants' complex", "molecules": "GaZnH₈O₇⁻ + 4 H₂O", "free_energy_at_25_C_kJ_per_mol": {"ωB97M-V": -30.4, "PBE0-D3(BJ)": -31.3, "r²SCAN-D4": -36.4, "LC-ωPBE-D3(BJ)": -23.7, "ωB97M-V in C-PCM": -46.4}, "energy_without_thermal_terms_by_ωB97M-V_kJ_per_mol": -113.3, "centre": "Zn6", "centre's_charge": 1.54, "centre's_neighbours": [{"atoms": "Zn6–O5", "group": "OH(Ga), which leaves", "length_ang": 2.04, "bond_order": 0.13, "charge": -0.97, "hydrogen_bonds_accepted": 0}, {"atoms": "Zn6–O7", "group": "OH", "length_ang": 1.939, "bond_order": 0.23, "charge": -1.09, "hydrogen_bonds_accepted": 1, "angle_from_the_leaving_atom": 113}, {"atoms": "Zn6–O8", "group": "OH", "length_ang": 1.933, "bond_order": 0.23, "charge": -1.12, "hydrogen_bonds_accepted": 1, "angle_from_the_leaving_atom": 106}, {"atoms": "Zn6–O9", "group": "OH₂", "length_ang": 2.09, "bond_order": 0.12, "charge": -0.86, "hydrogen_bonds_accepted": 0, "angle_from_the_leaving_atom": 98}]}, {"point": "saddle 1", "what": "Between the two ends of its descents, Zn6–O5 breaks.", "unstable_mode_per_cm": "71i", "that_mode_mostly_changes": ["O5–Zn6"], "free_energy_at_25_C_kJ_per_mol": {"ωB97M-V": -2.7, "PBE0-D3(BJ)": -0.4, "r²SCAN-D4": -9.6, "LC-ωPBE-D3(BJ)": 4.7, "ωB97M-V in C-PCM": -21.8}, "energy_without_thermal_terms_by_ωB97M-V_kJ_per_mol": -80.2, "centre": "Zn6", "centre's_charge": 1.54, "centre's_neighbours": [{"atoms": "Zn6–O5", "group": "OH(Ga), which leaves", "length_ang": 2.832, "bond_order": 0, "charge": -0.96, "hydrogen_bonds_accepted": 0}, {"atoms": "Zn6–O7", "group": "OH", "length_ang": 1.936, "bond_order": 0.23, "charge": -1.11, "hydrogen_bonds_accepted": 1, "angle_from_the_leaving_atom": 78}, {"atoms": "Zn6–O8", "group": "OH₂", "length_ang": 2.062, "bond_order": 0.13, "charge": -0.86, "hydrogen_bonds_accepted": 0, "angle_from_the_leaving_atom": 81}, {"atoms": "Zn6–O9", "group": "OH", "length_ang": 2.005, "bond_order": 0.18, "charge": -1.03, "hydrogen_bonds_accepted": 2, "angle_from_the_leaving_atom": 168}, {"atoms": "Zn6–O12", "group": "OH₂", "length_ang": 2.051, "bond_order": 0.14, "charge": -0.86, "hydrogen_bonds_accepted": 0, "angle_from_the_leaving_atom": 75}]}, {"point": "the products' complex", "molecules": "GaH₄O₄⁻ + ZnH₆O₄ + 3 H₂O", "free_energy_at_25_C_kJ_per_mol": {"ωB97M-V": -19.9, "PBE0-D3(BJ)": -23.7, "r²SCAN-D4": -28.8, "LC-ωPBE-D3(BJ)": -14.9, "ωB97M-V in C-PCM": -35.8}, "energy_without_thermal_terms_by_ωB97M-V_kJ_per_mol": -101.6, "centre": "Zn6", "centre's_charge": 1.54, "centre's_neighbours": [{"atoms": "Zn6–O5", "group": "OH(Ga), which leaves", "length_ang": 4.694, "bond_order": 0, "charge": -0.91, "hydrogen_bonds_accepted": 1}, {"atoms": "Zn6–O7", "group": "OH", "length_ang": 1.935, "bond_order": 0.23, "charge": -1.13, "hydrogen_bonds_accepted": 1}, {"atoms": "Zn6–O8", "group": "OH₂", "length_ang": 2.086, "bond_order": 0.12, "charge": -0.86, "hydrogen_bonds_accepted": 0}, {"atoms": "Zn6–O9", "group": "OH₂", "length_ang": 2.053, "bond_order": 0.13, "charge": -0.87, "hydrogen_bonds_accepted": 0}, {"atoms": "Zn6–O11", "group": "OH", "length_ang": 1.931, "bond_order": 0.23, "charge": -1.11, "hydrogen_bonds_accepted": 1}]}], "barrier": {"at_25_C_kJ_per_mol": {"ωB97M-V": 27.7, "PBE0-D3(BJ)": 30.9, "r²SCAN-D4": 26.9, "LC-ωPBE-D3(BJ)": 28.4, "ωB97M-V in C-PCM": 24.6}, "range_over_the_methods_kJ_per_mol": 6.3, "that_range_as_percent_of_ωB97M-V's_barrier": 23, "by_ωB97M-V_it_runs": "from the reactants' complex to saddle 1", "its_parts_by_ωB97M-V_kJ_per_mol": {"energy_in_a_vacuum": 48.9, "the_continuum": -15.8, "zero_point_energy": -5.5, "thermal_enthalpy": -0.4, "minus_T_times_entropy": 0.5}, "the_same_rise_by_the_structures'_B3LYP-D4_kJ_per_mol": 36.2}, "rates": [{"celsius": 25, "barrier_by_ωB97M-V_kJ_per_mol": 27.7, "log10_of_the_rate_per_second_with_1_mol_per_L_of_etchant": {"ωB97M-V": 7.9, "PBE0-D3(BJ)": 7.4, "r²SCAN-D4": 8.1, "LC-ωPBE-D3(BJ)": 7.8, "ωB97M-V in C-PCM": 8.5}}, {"celsius": 80, "barrier_by_ωB97M-V_kJ_per_mol": 27.9, "log10_of_the_rate_per_second_with_1_mol_per_L_of_etchant": {"ωB97M-V": 8.7, "PBE0-D3(BJ)": 8.3, "r²SCAN-D4": 8.9, "LC-ωPBE-D3(BJ)": 8.6, "ωB97M-V in C-PCM": 9.2}}], "net_reaction": {"about": "That bond's reaction with the neutral reagent, between separate molecules in the continuum with no explicit water, each at 1 mol/L but for water, which is pure. The form of [OH][Zn](<-[OH2])(<-[OH2])[O][Ga]([OH])([OH])<-[OH2] that is used has OH(Ga) and OH(Ga)(Zn) in place of the named form's O(Ga)(Zn) and OH₂(Ga), since none was found that is clearly lower by ωB97M-V. Against eight measured equilibria, ωB97M-V's net reactions are 28 kJ/mol (109%) too favourable for the four in which HF replaces a borate's OH, and 6 (47%) off on average for the rest.", "smiles": "O + [OH][Zn](<-[OH2])(<-[OH2])[O][Ga]([OH])([OH])<-[OH2] >> [OH][Ga]([OH])([OH])<-[OH2] + [OH][Zn]([OH])(<-[OH2])<-[OH2]", "free_energy_at_25_C_kJ_per_mol": {"ωB97M-V": 63.7, "PBE0-D3(BJ)": 70.6, "r²SCAN-D4": 71.0, "LC-ωPBE-D3(BJ)": 67.1, "CCSD(T)": 59.6, "ωB97M-V in C-PCM": 85.1}, "energy_without_thermal_terms_by_ωB97M-V_kJ_per_mol": 104.7}, "starts_in_the_search": 11161, "series": ["Zn(OH)(H₂O)₂ bound to a metal through O, in which what changes is the group that leaves", "Zn(OH)(H₂O)₂–OGa(OH)₂(H₂O) with each etchant"], "structures_ang": {"the separate cluster": ["O -1.766 -0.683 -3.042", "Zn -0.853 -0.131 -1.487", "O -1.655 1.372 -0.321", "O 0.998 0.694 -1.856", "O -0.300 -1.306 0.049", "Ga 0.773 -0.483 1.394", "O -0.470 0.799 1.933", "O 1.454 -1.656 2.628", "O 2.139 0.405 0.481", "H -2.630 -1.054 -2.815", "H -1.282 1.260 0.613", "H -2.621 1.342 -0.241", "H 1.544 0.648 -1.005", "H 0.982 1.625 -2.127", "H -0.065 1.530 2.424", "H 0.753 -2.093 3.135", "H 0.032 -2.173 -0.229", "H 2.968 -0.097 0.465"], "the reactants' complex": ["O 2.452 0.204 0.457", "Ga 1.494 0.701 -1.068", "O 1.033 -0.735 -2.172", "O 2.389 2.058 -1.939", "O -0.173 1.212 -0.338", "Zn -1.765 -0.060 -0.242", "O -2.515 -0.185 1.542", "O -2.822 0.305 -1.819", "O -0.707 -1.847 -0.475", "O -1.042 0.126 -3.826", "O 1.003 -1.831 1.618", "O 0.989 1.772 2.249", "O -0.586 -0.266 3.246", "H 3.411 0.168 0.328", "H 1.800 -1.179 -2.563", "H 2.030 2.206 -2.826", "H -0.257 -0.196 -3.331", "H -3.155 0.524 1.701", "H 0.005 1.574 0.556", "H -3.555 -0.322 -1.897", "H -0.120 -1.940 0.328", "H -0.061 -1.636 -1.202", "H -1.746 0.188 -3.121", "H 0.479 -1.341 2.294", "H 1.609 -1.149 1.238", "H 0.454 1.096 2.724", "H 1.666 1.247 1.766", "H -0.908 -0.473 4.136", "H -1.403 -0.220 2.634"], "saddle 1": ["O -1.357 -2.158 1.542", "Ga -2.254 -0.510 1.505", "O -3.953 -0.535 2.249", "O -1.115 0.711 2.372", "O -2.321 -0.213 -0.316", "Zn 0.352 0.020 -1.222", "O -0.653 0.679 -2.739", "O 0.421 1.357 0.346", "O 2.330 -0.047 -1.543", "O 2.861 -2.453 -0.648", "O -2.366 2.354 -1.642", "O 0.168 -1.922 -0.589", "O 3.165 1.412 0.471", "H -0.356 -2.062 0.260", "H -3.915 -0.629 3.213", "H 1.364 1.453 0.620", "H -1.602 1.470 2.728", "H -0.049 1.060 -3.392", "H -2.494 0.712 -0.570", "H -0.126 1.155 1.167", "H 2.586 0.206 -2.442", "H 3.342 -2.351 0.186", "H 2.789 -1.522 -1.029", "H -1.854 2.983 -1.114", "H -1.677 1.785 -2.110", "H -0.912 -2.325 2.386", "H 1.074 -2.288 -0.454", "H 2.972 0.847 -0.342", "H 3.581 0.811 1.107"], "the products' complex": ["O -1.540 0.609 -1.936", "Ga -1.774 -1.177 -1.448", "O -3.444 -1.882 -1.843", "O -1.484 -1.155 0.412", "O -0.500 -2.156 -2.391", "Zn 1.590 1.161 0.191", "O 2.410 0.926 -1.546", "O 1.127 -0.796 0.747", "O -0.243 2.017 -0.160", "O -1.714 1.127 1.930", "O 2.313 1.893 1.825", "O 0.470 1.269 3.607", "O 2.089 -1.751 -1.621", "H -1.245 0.700 -2.853", "H -4.130 -1.493 -1.280", "H 0.140 -0.959 0.688", "H -1.818 -1.960 0.835", "H 3.334 1.216 -1.548", "H 1.509 -1.332 0.006", "H -0.969 1.095 2.580", "H -0.713 1.518 -0.900", "H -0.816 1.843 0.635", "H -1.695 0.258 1.461", "H 2.427 2.852 1.766", "H 1.200 1.519 2.954", "H 0.755 0.430 3.997", "H -0.711 -3.101 -2.415", "H 2.260 -0.773 -1.726", "H 1.171 -1.898 -1.965"]}, "run_times": ["search by a learned potential (OrbMol-v2) plus a model of solvation (29 atoms): 1,114 s on 32 vCPUs (AMD EPYC).", "convergence of saddles, with the descents to their ends, by B3LYP-D4 in C-PCM water, in PySCF (29 atoms): 827 s on 16 vCPUs (AMD EPYC).", "relaxation of the lowest candidates by B3LYP-D4 in C-PCM water, in PySCF, 2 runs (29 atoms): 539 to 591 s each on 16 vCPUs (Intel Xeon).", "search by a learned potential (OrbMol-v2) plus a model of solvation, 8 runs (11 to 29 atoms): 84 to 1,129 s each on 16 vCPUs (AMD EPYC, Intel Xeon).", "vibrations by B3LYP-D4 in C-PCM water, in PySCF, 3 runs (29 atoms): 839 to 1,032 s each on 32 vCPUs (AMD EPYC, Intel Xeon).", "def2-TZVPD single points in PySCF, in four functionals in SMD water, and in ωB97M-V also in C-PCM and a vacuum, 3 runs (29 atoms): 1,057 to 1,113 s each on 8 vCPUs (AMD EPYC).", "relaxation of the lowest candidates by B3LYP-D4 in C-PCM water, in PySCF (18 atoms): 276 s on 8 vCPUs (AMD EPYC).", "vibrations by B3LYP-D4 in C-PCM water, in PySCF (18 atoms): 367 s on 16 vCPUs (AMD EPYC).", "relaxation of the lowest candidates by B3LYP-D4 in C-PCM water, in PySCF, 4 runs (3 to 11 atoms): 17 to 191 s each on 4 vCPUs (AMD EPYC).", "vibrations by B3LYP-D4 in C-PCM water, in PySCF, 4 runs (3 to 11 atoms): 7 to 200 s each on 4 vCPUs (AMD EPYC).", "search by a learned potential (OrbMol-v2) plus a model of solvation, 2 runs (3 to 10 atoms): 10 to 220 s each on 4 vCPUs (AMD EPYC).", "def2-TZVPD single points in PySCF, in four functionals in SMD water, and in ωB97M-V also in C-PCM and a vacuum, 5 runs (3 to 18 atoms): 18 to 334 s each on 4 vCPUs (AMD EPYC)."]}